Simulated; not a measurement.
{"formula": "Ag5Te6", "space_group": "C2/m", "property": "optical response and colour of a metal", "method": {"name": "r²SCAN+rVV10", "program": "dft", "known_error": "In our tests on 21 metals, its reflectance near 633 nm missed the measured one by 4 percentage points in the median, but by 19 to 28 in copper, TiN and AuAl₂, and in an earlier test by 38 in VN."}, "notes": ["The spectrum is that of independent particles, without local fields or spin–orbit coupling. The free electrons' damping isn't calculated, but taken as 0.1 eV. The transitions between bands are smeared by 0.1 eV, and their lifetimes, which would smooth peaks and dips, are left out.", "A reflectance is a flat surface's at normal incidence, and the colour is that of its mirror reflection in daylight. They and ε are means over polarisations. The film is free-standing and has that mean ε, and the sunlight is AM1.5G. The sphere is far smaller than the wavelength, and a value for a range is a mean over photon energy. The dip is the lowest clear local minimum from 390 to 750 nm, and its place is only rough.", "r²SCAN+rVV10 puts the filled d bands of Ag too high, so any transitions from them begin too low, in a true metal by some tenths of an eV.", "The lowest plasmon is taken as the first energy at which ε₁ rises through zero with an ε₂ under 2, or under 5 if that zero is sharp. The strongest peak of energy loss can lie far higher."], "structure": {"cell": {"a": 6.957, "b": 12.282, "c": 7.117, "beta": 110.64}, "sites": [["Ag", "2a", 0, 0, 0], ["Ag", "4g", 0, 0.3256, 0], ["Ag", "4h", 0, 0.1619, 0.5], ["Te", "4i", 0.2526, 0, 0.7737], ["Te", "8j", 0.2459, 0.1676, 0.261]], "relaxed_in": "r²SCAN+rVV10", "starting_structure": "a calculated one from the Alexandria database"}, "values": {"unscreened_plasma_energy_of_free_electrons_eV": 4.53, "least_unscreened_plasma_energy_over_polarisations_eV": 4.03, "polarisation_of_plasmon_and_onset": "in the direction in which the crystal conducts best", "lowest_plasmon_eV": 2.98, "interband_onset_eV": null, "width_of_clear_window_above_plasmon_eV": 0.0, "reflectance_percent": {"450 nm": 49, "550 nm": 79, "633 nm": 84, "650 nm": 85}, "permittivity_at_633_nm": {"ε1": -12, "ε2": 4.1}, "dip_in_reflectance": {"wavelength_nm": 400, "reflectance_percent": 9}, "interband_ε2": {"0.5 eV": 135, "0.75 eV": 75, "1 eV": 35, "1.25 eV": 17, "1.5 eV": 9.0, "2 eV": 3.7, "3 eV": 1.5, "5 eV": 6.8}, "plasmonic_quality_−ε1/ε2_at_633_nm": 2.9, "colour_CIELAB": {"L*": 91, "a*": -7, "b*": 27, "C*": 28}, "sunlight_absorbed_by_an_opaque_piece_percent": 23, "daylight_through_a_10_nm_film_percent": 62, "width_of_hyperbolic_range_eV": 0.0, "absorption_of_a_small_sphere_in_water_um2_per_um3": {"400 to 700 nm": 50, "700 to 1350 nm": 2.2}, "mean_interband_ε2_from_800_to_2500_nm": 47}, "ground_state": {"method": "r²SCAN+rVV10", "program": "dft", "energy_above_hull_meV_per_atom": 93, "magnetic_order": "none"}, "notes_on_the_results": {"notes": ["The free electrons' plasma energy is 4.53 eV (5.1 at 52° from a, 4.4 along b and 4.0 at 32° from c). The plasmon is given for light polarised in the direction in which the crystal conducts best. With the transitions between bands, the lowest plasmon lies at 2.98 eV, where that polarisation's ε₁ rises through zero and ε₂, with the free electrons' part, is 1.5.", "Up to 8 eV, the mean ε₂ of the transitions between bands has a local peak of 10 at 4.1 eV. For light polarised in the direction in which the crystal conducts best, the ε₂ of the transitions between bands is already over 1 at 0.3 eV, the lowest energy that is looked at, so no onset is given. It is over 1 at the plasmon, so no clear window, in which it would stay under 1, opens there.", "At 633 nm, depending on the polarisation, the reflectance runs from 81 to 86%, a contrast of 5 points.", "Between 0.5 and 5 eV, a small sphere of it in water absorbs with its most prominent peak at 2.58 eV, where its cross-section for each volume is 137 μm² per μm³ and ε is −3.1 + 1.5i for the polarisation that absorbs most. The sphere's plasmon needs ε₁ near −3.5 and a small ε₂.", "From 4.22 eV to 4.76 eV, ε₁ is negative for one polarisation and positive for another, and that is the widest of several such stretches. But to count as hyperbolic it has to be larger in size than ε₂ in both, and no such range is 0.05 eV wide. Within that stretch it comes nearest at 4.32 eV, where ε is −0.98 + 9.4i at 52° from a and 0.89 + 8.8i at 31° from c."]}, "run_times": {"this_property": ["r²SCAN+rVV10 single point with independent-particle optics (11 atoms, 240 k-points, 120-point k-mesh for the optics, 176 bands, k·p interpolation between the k-points): 31 s on 16 vCPUs (AMD EPYC)."]}}